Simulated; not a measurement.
{"formula": "CsTlAgBr3", "space_group": "P2_1/m", "property": "Bader charges", "method": {"name": "r²SCAN+rVV10, with Bader's analysis of the density", "program": "our DFT code", "known_error": "In our tests on over 100 crystals, our DFT code's and VASP's mean charges of an element differed by 0.01 e in the median, and by about 0.3 e at most, in perchlorates, where our DFT code's match a calculation with all the electrons."}, "notes": ["Sites are numbered by element in the order of the structure's list, and are given only where an element's atoms differ by 0.05 e or more.", "A Bader charge is not an oxidation state: in a salt it's usually smaller, and in an alloy it also counts how the atoms share the space.", "Our own script averages the atoms' charges, and gives any maximum of the density on a bond between two like atoms of a non-metal or metalloid to those atoms.", "The values leave out spin–orbit coupling.", "The remaining notes are on the crystal's structure and ground state.", "r²SCAN+rVV10 puts Cu's and Ag's filled d levels too high, so such a compound's gap is typically 1 to 2 eV too narrow, and can close."], "structure": {"cell": {"a": 10.205, "b": 4.443, "c": 9.931, "beta": 92.05}, "sites": [["Cs", "2e", 0.1223, 0.25, 0.2057], ["Tl", "2e", 0.6411, 0.25, 0.1894], ["Ag", "2e", 0.5718, 0.25, 0.5921], ["Br", "2e", 0.1407, 0.25, 0.8571], ["Br", "2e", 0.3115, 0.25, 0.5161], ["Br", "2e", 0.6099, 0.25, 0.8579]], "relaxed_in": "r²SCAN+rVV10", "starting_structure": "a calculated one from the Alexandria database"}, "values": {"mean_charges_e": {"Cs": 0.83, "Tl": 0.68, "Ag": 0.44, "Br": -0.65}, "charges_of_unlike_sites_e": {"Br1": -0.74, "Br2": -0.56, "Br3": -0.65}, "mean_basin_volumes_Å3": {"Cs": 38.4, "Tl": 31.7, "Ag": 22.1, "Br": 38.5}}, "ground_state": {"method": "r²SCAN+rVV10", "program": "our DFT code", "energy_above_hull_meV_per_atom": 63, "magnetic_order": "none"}, "notes_on_the_results": {"notes": ["The basins leave out 8% of the cell, where the density is under 0.001 electrons per bohr³."]}, "run_times": {"this_property": ["Our DFT code, r²SCAN+rVV10 single point with Bader charges (12 atoms, 90 k-points): 10 s on 16 vCPUs (Intel Xeon)."]}}